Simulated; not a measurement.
{"formula": "La3ONS2", "space_group": "C2/m", "property": "point defect", "of": {"defect": "N vacancy"}, "method": {"name": "DD-RSH-CAM supercell at one k-point, with the atoms held where r²SCAN left them after a search in PBEsol, and corrected for its size", "program": "VASP 6.6.1, with our DFT code for the band gap and the permittivities, and pydefect 0.10.1 for the correction", "known_error": "Seven anion vacancies' levels were 0.2 eV from measured ones on average."}, "notes": ["Charges from +3 to +1 were calculated, in a supercell of 56 atoms whose images lie 10.0 Å apart. There, at one mean-value k-point, away from Γ, VASP relaxed six defect structures with PBEsol, and then, with r²SCAN, the best at each charge that the defect held. A relaxation stops, often at its first step in the second functional, once it is predicted to gain under 4 meV more in the first or 8 meV in the second, and that gain is counted. One that runs out of steps may have up to 50 meV left. The size correction (after Kumagai and Oba) uses a static permittivity of 15.0 to 19.7 by axis.", "In our tests on nine oxides of Zn, Cd or main-group metals, DD-RSH-CAM's gap was always wider than the measured one, by 0.7 eV on average. So this gap may be too wide, and levels may lie nearer one edge or both than is given.", "The remaining notes are on the crystal's structure and ground state.", "The gap in r²SCAN is typically 20 to 30% too narrow, by our tests."], "caution": "Some of these results are doubtful; see the notes after them.", "values": {"host_band_gap_eV": 3.42, "stable_charges": [3, 2, 1, 0], "further_charges_may_be_stable": true, "transition_levels": [{"charges": "+3/+2", "above_valence_band_eV": 1.65, "below_conduction_band_eV": 1.77}, {"charges": "+2/+1", "above_valence_band_eV": 2.62, "below_conduction_band_eV": 0.8}, {"charges": "+1/0", "above_valence_band_eV": null, "below_conduction_band_eV": null}]}, "structure": {"cell": {"a": 15.88, "b": 4.091, "c": 10.07, "beta": 97.78}, "sites": [["La", "4i", 0.0447, 0, 0.2696], ["La", "4i", 0.2014, 0, 0.6706], ["La", "4i", 0.3854, 0, 0.0481], ["O", "4i", 0.4663, 0, 0.8565], ["N", "4i", 0.1013, 0, 0.8105], ["S", "4i", 0.2108, 0, 0.1552], ["S", "4i", 0.369, 0, 0.5235]], "relaxed_in": "r²SCAN", "starting_structure": "a calculated one, made by putting other elements into a structure from the Materials Project or the Crystallography Open Database and relaxing it with the learned potential PET-OMat"}, "ground_state": {"method": "r²SCAN", "program": "our DFT code", "energy_above_hull_meV_per_atom": 4, "magnetic_order": "none"}, "notes_on_the_results": {"notes": ["VASP then ran DD-RSH-CAM on three of the defect's structures and on the perfect cell, with the atoms held. Those are the states that were stable in r²SCAN or might become so, and the hybrid hasn't tested any other charge. The valence-band top is the perfect cell's highest level, moved by r²SCAN's step from its k-point to the true top, and the gap of 3.4 eV is DD-RSH-CAM's by our DFT code. DD-RSH-CAM's share of exact exchange falls from 100% at short range to 18% at long range, which is the inverse of the crystal's electronic permittivity, and is half way between at 0.4 Å.", "As the Fermi level rises through the gap, the defect's charge goes from +3 to +2, then +1, then 0. (+3/+2) lies 1.65 eV above the valence-band top and 1.77 eV below the conduction-band bottom. (+2/+1) lies 2.62 eV above the valence-band top and 0.80 eV below the conduction-band bottom. (+1/0) isn't settled: at a charge of 0, its electron might trap itself in so polar a crystal, and no distortion that would trap it was calculated. It isn't known whether the defect can turn negative.", "Counting from the valence-band top, the study from r²SCAN's energies, in HSE06's gap of 2.9 eV, has (+3/+2) at 1.39 eV; (+2/+1) at 2.40 eV; (+1/0) not settled. That puts (+3/+2) 1.54 eV and (+2/+1) 0.52 eV below HSE06's conduction-band bottom.", "At a charge of +3, its 4 nearest La (at first 2.26 to 2.49 Å away) move by 0.2 to 0.6 Å outwards. At a charge of +2, with one unpaired electron and 86% of the atoms' spin on four La, its 4 nearest La (at first 2.26 to 2.49 Å away) move about 0.2 Å outwards. At a charge of +1, its 4 nearest La (at first 2.26 to 2.49 Å away) move about 0.2 Å outwards.", "Much of the conduction-band bottom lies on La, whose 4f levels r²SCAN misplaces, so the defect's levels are less sure than usual."]}, "run_times": {"this_property": ["Our DFT code, r²SCAN DFPT permittivity and Born charges with their ground state (14 atoms, 60 k-points, further k-points of its own for the field's response): 32 s on 16 vCPUs (AMD EPYC).", "Our DFT code, RPA@r²SCAN dielectric matrix at one q-point with its ground state (14 atoms, 3 k-points, 1,352 empty bands, 150 eV screening cutoff): 25 s on 16 vCPUs (Intel Xeon).", "Our DFT code, DD-RSH-CAM single point (14 atoms, 36 k-points): 2.2 min on 16 vCPUs (Intel Xeon).", "Our DFT code, DD-RSH-CAM's screened stand-in single point with band energies (14 atoms, 36 k-points, bands at 3 k-points): 3.1 min on 16 vCPUs (Intel Xeon).", "Our DFT code, r²SCAN single point (14 atoms, 36 k-points): 15 s on 4 vCPUs (Intel Xeon).", "Our DFT code, HSE06 single point with band energies (14 atoms, 36 k-points, bands at 3 k-points): 3.4 min on 16 vCPUs (Intel Xeon).", "Our DFT code, r²SCAN single point with band energies (14 atoms, 60 k-points, bands at 4 k-points): 25 s on 4 vCPUs (Intel Xeon).", "Our DFT code, r²SCAN DFPT Γ-point phonons, permittivity and Born charges with their ground state (14 atoms, 60 k-points, further k-points of its own for the field's response): 52 s on 16 vCPUs (AMD EPYC).", "pydefect, finite-size charge corrections, 12 runs: 2 to 4 s each on 4 vCPUs, summing to 26 s.", "Its runs, timed or not, include those on the perfect crystal, and the semilocal search for the defect's structures."]}}